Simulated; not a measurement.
{"formula": "Sc5Rh6Al", "space_group": "Immm", "property": "plasma frequency and Fermi velocity", "method": {"name": "r²SCAN", "program": "The DFT code and BoltzTraP2 26.3.1", "known_error": "In our tests on 28 metals, its plasma frequencies missed the measured ones by 13% in the median and were mostly too high, most of all in the magnets Fe and FeSn, at 1.7 and 2.6 times the measured."}, "notes": ["BoltzTraP2 interpolated the bands from 3306 irreducible k-points. The sums over the Fermi surface are at 300 K, without spin–orbit coupling. The plasma frequency is Drude's, unscreened. All electrons are taken to have one mean free path λ, which isn't calculated. Correlations that make electrons heavier are left out."], "values": {"plasma_frequency_eV": 3.37, "rms_fermi_velocity_1e5_m_per_s": 5.56, "resistivity_times_mean_free_path_1e-16_ohm_m2": 25.5, "lowest_plasma_frequency_eV": 3.23, "highest_plasma_frequency_eV": 3.58, "resistivity_times_mean_free_path_along_best_axis_1e-16_ohm_m2": 22.9, "resistivity_times_mean_free_path_along_worst_axis_1e-16_ohm_m2": 27.5}, "structure": {"cell": {"a": 4.478, "b": 6.362, "c": 13.429}, "sites": [["Sc", "2a", 0, 0, 0], ["Sc", "4i", 0, 0, 0.339], ["Sc", "4j", 0.5, 0, 0.1683], ["Rh", "4h", 0, 0.2467, 0.5], ["Rh", "8l", 0, 0.2528, 0.1643], ["Al", "2d", 0.5, 0, 0.5]], "relaxed_in": "r²SCAN", "starting_structure": "a calculated one from the Alexandria database"}, "ground_state": {"method": "r²SCAN", "program": "dft", "energy_above_hull_meV_per_atom": 18, "magnetic_order": "none"}, "notes_on_the_results": {"notes": ["The plasma frequency is 3.58 eV along b, 3.28 along c and 3.23 along a, with a root mean square of 3.37. On their own k-mesh, these sums have 0.22 states per eV and atom at the Fermi level.", "The resistivity times λ is 22.9 × 10⁻¹⁶ Ω m² along b, 26.6 along c and 27.5 along a, with a harmonic mean of 25.5."]}, "run_times": {"this_property": ["r²SCAN single point with band energies, 13 runs (12 atoms, 243 k-points): from 5 s (bands at 77 k-points) to 28 s (bands at 826 k-points) on 16 vCPUs (AMD EPYC), summing to 4.3 min.", "BoltzTraP2, band interpolation and Boltzmann transport, 4 runs (12 atoms, 6 bands): from 5 s (77 irreducible k-points) to 10 s (1,178 irreducible k-points) on 4 vCPUs (AMD EPYC), summing to 27 s.", "BoltzTraP2, band interpolation and Boltzmann transport (12 atoms, 6 bands, 3,306 irreducible k-points): 33 s on 32 vCPUs (Intel Xeon).", "Together these used 89 vCPU-minutes."]}}